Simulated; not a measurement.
{"step": "CCHCHCCCHO* + O* → CCHCHCCCO* + OH*", "face": "Mo(111)", "about": "Part of a network of reactions for the thermal atomic layer deposition of Mo on itself. The slab was cut from the crystal at rev-vdW-DF2's lattice (a = 3.149 Å), and is 9.7 Å thick, with its lowest 50% of atoms held. In rev-vdW-DF2 its surface energy is 8% above that of the lowest face that was tried, (110). In rev-vdW-DF2's tests of this slab with Cl, CO and an adatom, a finer k-mesh than the energies' moved an energy of adsorption by up to 0.03 eV (1.5%), a wider cell (where the site was the same) by 0.010 eV (0.6%), and more held layers by 0.06 eV (3.7%), where the percentages are of those energies' mean size.", "method": "Plane-wave PAW DFT in our DFT code. rev-vdW-DF2 made the structures and vibrations, from starts that learned potentials proposed, and r²SCAN+rVV10, optB88-vdW and RPBE are single points on those structures. optB88-vdW is close kin to rev-vdW-DF2, so their agreement shows little, and RPBE has no dispersion, so it binds large fragments too weakly. A star marks what is adsorbed. Each fragment is alone in its cell on a clean face, where a film that grows is crowded and rough. Energies are electronic, with no zero-point energy unless they say so. The slab is Mo84, with its lowest 42 atoms held, in a cell of 1.20 nm² by 25 Å, with a dipole correction. Its k-mesh is 2×2 shifted for structures and 3×3 shifted for energies, which are extrapolated from a Gaussian smearing of 0.2 eV. Each energy had a search for lower electronic states. rev-vdW-DF2's also tested for a magnet, and the other methods have spin only where it found one. Wavenumbers are with the slab held still, so by the reduced mass the stretch of a bond to one of its atoms is too low, by up to about half where that atom is much the lighter. Reactants and products are each at their lowest found, and apart, from runs that aren't among those timed here. Atoms count as bonded within 1.22 times the sum of their covalent radii plus 0.1 Å, and hollows of different stacking aren't told apart.", "search": "The learned potential PET-MAD began 18 scans and 40 guesses with the bonds half made, and refined the lowest, which it also tried at 24 other places. Another learned potential climbed from 32 copies of the lowest tops. DFT tried 2 of the lowest paths, and a lower one may exist. Moves between sites and conformers are taken to be faster than the step. One calculator jumped between all these structures, which is the likely cause of any warning on its trajectory's energy.", "known_errors": ["Against 15 barriers of small molecules on Ru, Rh, Ir and NiAl, derived from measurements (three are those of functionals that match molecular beams, one of them RPBE), the mean absolute error was 0.41 eV (46% of the mean size) in rev-vdW-DF2, 0.50 (55%) in r²SCAN+rVV10, 0.35 (39%) in optB88-vdW and 0.16 (18%) in RPBE. On average rev-vdW-DF2 put the 7 from the gas 0.56 eV (77%) too low, the 5 splittings on the surface 0.29 eV (31%) too low and the 3 recombinations 0.28 eV (22%) too high. In rev-vdW-DF2, 29 differences between them of over 0.2 eV (0.87 on average) were 58% off, and 86% had the right sign. So rev-vdW-DF2 missed our pass mark (0.2 eV and 25%, with differences under 50% off and 85% right in sign). RPBE met it. Trends between faces are barely tested. No measured case had a halogen, a precursor or a large ligand, or was on Mo or a silicide.", "A random 162 steps were searched again on PET-MAD alone, about three times as hard and from another seed. In rev-vdW-DF2 its top was over 0.1 eV lower (about 14% of a typical barrier) in 24, and that much higher in 11. Only 10 of the lower ones were converged saddles that lead to the products, and those were at most 0.5 eV lower.", "As a test of the program alone, VASP made r²SCAN+rVV10 single points on the same structures for 1099 steps of smaller fragments without spin. Its barriers differed from our DFT code's by a mean 0.004 eV (0.6% of their mean size), and by at most 0.03."], "outcome": "The top is a saddle that was converged on DFT's forces, with a negative curvature along its mode. DFT relaxations from its two sides gave the structures before and after it. Those could stop at 0.05 eV/Å, so either may be a shelf and no true minimum.", "top_above_the_reactants_eV": {"rev-vdW-DF2": 1.35, "r²SCAN+rVV10": 1.39, "optB88-vdW": 1.43, "RPBE": 1.18, "range": "0.25 eV, 19% of their mean size (0.08 eV without RPBE)"}, "reaction_energy_eV": {"rev-vdW-DF2": 0.35, "r²SCAN+rVV10": 0.29, "optB88-vdW": 0.4, "RPBE": 0.08, "range": "0.32 eV, 114% of their mean size (0.11 eV without RPBE)", "signs": "agree"}, "rates": {"about": "By transition-state theory, at kT/h over the highest in free energy of the top and the two sides, with no tunnelling, diffusion or count of equivalent paths. Where two fragments meet, a constant is per site, and is to be multiplied by both coverages. The adsorbate's atoms vibrate harmonically on a rigid slab, with imaginary modes and those under 50 cm⁻¹ raised to that, which understates the entropy of what is loosely bound.", "°C": [200, 300, 400], "forward": {"rev-vdW-DF2_zero_point_change_to_the_top_eV": -0.15, "rev-vdW-DF2_prefactor_over_the_top_at_300_°C_per_s": "1.3e+13", "log10_rate_constant_per_s": {"rev-vdW-DF2": [0.3, 2.6, 4.2], "r²SCAN+rVV10": [-0.1, 2.3, 3.9], "optB88-vdW": [-0.6, 1.9, 3.6], "RPBE": [2.2, 4.1, 5.5], "range": [2.8, 2.2, 1.9], "range_without_RPBE": [0.9, 0.7, 0.6]}}, "backward": {"rev-vdW-DF2_zero_point_change_to_the_top_eV": -0.14, "rev-vdW-DF2_prefactor_over_the_top_at_300_°C_per_s": "3.9e+12", "log10_rate_constant_per_s": {"rev-vdW-DF2": [3.4, 5.0, 6.1], "r²SCAN+rVV10": [2.4, 4.2, 5.4], "optB88-vdW": [3.0, 4.7, 5.9], "RPBE": [2.3, 4.1, 5.4], "range": [1.1, 0.9, 0.7], "range_without_RPBE": [1.0, 0.8, 0.7]}}}, "in_rev-vdW-DF2": {"apart": {"CCHCHCCCHO*": "C to 4 Mo (×2); C to 1 Mo (×2); C to 2 Mo (×2); O to 2 Mo", "O*": "O to 4 Mo", "CCHCHCCCO*": "C to 4 Mo (×2); C to 1 Mo; C to 2 Mo (×2); C to 3 Mo; O to 1 Mo", "OH*": "O to 2 Mo"}, "along_the_path": {"before": {"eV_against_the_top_on_the_structures_mesh": -0.75, "parting_C8–H9_Å": 1.14, "forming_H9–O11_Å": 2.16, "bonded": "C to 4 Mo (×2); C to 1 Mo; C to 2 Mo (×2); C to 3 Mo; O to 1 Mo; O to 2 Mo"}, "top": {"eV_against_the_top_on_the_structures_mesh": 0.0, "parting_C8–H9_Å": 1.52, "forming_H9–O11_Å": 1.32, "bonded": "C to 4 Mo (×2); C to 1 Mo; C to 2 Mo (×2); C to 3 Mo; H to 1 Mo; O to 1 Mo; O to 2 Mo"}, "after": {"eV_against_the_top_on_the_structures_mesh": -1.06, "parting_C8–H9_Å": 2.85, "forming_H9–O11_Å": 0.97, "bonded": "C to 4 Mo (×2); C to 1 Mo; C to 2 Mo (×2); C to 3 Mo; O to 1 Mo; O to 2 Mo"}}, "at_the_top": {"bonds_to_the_slab_Å": {"C1–Mo(s)": [2.16, 2.19, 2.26, 2.27], "C2–Mo(s)": [2.22], "C4–Mo(s)": [2.52, 2.56], "C6–Mo(s)": [2.09, 2.21], "C7–Mo(s)": [2.21, 2.22, 2.45], "C8–Mo(s)": [2.33, 2.42, 2.47, 2.6], "H9–Mo(s)": [1.93], "O10–Mo(s)": [2.02], "O11–Mo(s)": [1.93, 2.13]}, "own_bonds_Å": {"C1–C2": 1.45, "C2–C4": 1.46, "C4–C6": 1.45, "C6–C7": 1.46, "C7–C8": 1.46, "C8–O10": 1.36}, "bader_charge_e": -3.75, "bader_charges_e": {"C1": -0.89, "C2": -0.17, "C4": -0.17, "C6": -0.42, "C7": -0.55, "C8": 0.12, "O10": -1.03, "O11": -1.04}, "work_function_eV": {"clean": 4.27, "with_it": 4.47}, "d_band_centre_of_the_bonded_atoms_when_clean_eV": -0.17, "largest_move_of_a_slab_atom_Å": 0.26, "wavenumbers_cm-1": "1557i 170 209 225 244 270 276 307 343 349 370 408 445 465 488 538 568 649 706 746 801 812 910 937 1014 1103 1165 1226 1268 1316 1443 2960 2991", "structure_Å": "C1 0.00 0.00 0.54; C2 -0.84 0.29 1.68; H3 -0.40 0.75 2.57; C4 -2.28 0.05 1.71; H5 -2.84 0.68 2.43; C6 -2.98 -1.13 1.23; C7 -4.38 -1.06 0.81; C8 -5.60 -1.85 0.92; H9 -6.95 -1.25 1.25; O10 -5.72 -2.94 1.72; O11 -8.27 -1.32 1.26; Mo(s) -0.56 -0.58 -1.49; Mo(s) 1.22 1.45 -0.70; Mo(s) -1.32 1.78 0.10; Mo(s) -9.86 -0.94 0.23; Mo(s) -3.09 -0.02 -0.67; Mo(s) -2.15 -2.65 0.05; Mo(s) -4.77 -2.04 -1.40; Mo(s) -5.62 0.61 0.06; Mo(s) -7.30 -1.51 -0.63; Mo(s) -6.31 -4.02 0.12"}}, "run_times": ["a search for a fragment's poses with the learned potential PET-MAD (94 atoms): 1,519 s on 16 vCPUs (Intel Xeon).", "a search for a step's saddles with the learned potential PET-MAD (95 atoms): 1,976 s on 16 vCPUs (AMD EPYC).", "rev-vdW-DF2 search for a saddle and its ends in our DFT code, with the learned potential PET-MAD choosing the steps (95 atoms): 666 s on 16 vCPUs (AMD EPYC).", "rev-vdW-DF2 relaxation of a slab in our DFT code (84 atoms): 71 s on 16 vCPUs (Intel Xeon).", "rev-vdW-DF2 single point on a slab in our DFT code, with a search for lower electronic states, 3 runs (84 to 95 atoms): 55 to 1,173 s each on 16 vCPUs (AMD EPYC, Intel Xeon).", "r²SCAN+rVV10 single point on a slab in our DFT code, with a search for lower electronic states, 2 runs (84 to 95 atoms): 183 to 488 s each on 16 vCPUs (AMD EPYC, Intel Xeon).", "optB88-vdW single point on a slab in our DFT code, with a search for lower electronic states, 2 runs (84 to 95 atoms): 81 to 90 s each on 16 vCPUs (AMD EPYC, Intel Xeon).", "RPBE single point on a slab in our DFT code, with a search for lower electronic states, 2 runs (84 to 95 atoms): 126 to 168 s each on 16 vCPUs (Intel Xeon).", "searches for saddles and their ends with a learned potential, and not DFT (95 atoms): 25 s on one shared H100.", "rev-vdW-DF2 force constants of an adsorbate by finite differences in our DFT code, 2 runs (95 atoms): 798 to 1,048 s each on 16 vCPUs (AMD EPYC, Intel Xeon)."]}